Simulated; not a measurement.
{"guest": "B", "face": "Al₃Ti(110)", "about": "B on the face and between the atoms under it. That bears on whether it gathers at the face of a growing film of Al3Ti, or is buried in it. The face was cut from the crystal with a = 3.83, c = 8.61 Å, with Al outermost.", "coverage": "1 B atom in the cell, or 1.4 on each nm²", "method": "Plane-wave PAW DFT in VASP 6.6.1, with its usual datasets at 450 eV. rev-vdW-DF2 made the structures, from the proposals of the learned potential PET-MAD. RPBE, BEEF-vdW and r²SCAN+rVV10 are single points on those, with all lengths scaled to each one's own lattice. The face is an ideal one, in a small cell with no other defect, and energies are electronic unless they say otherwise. The slab is Al42Ti12, 10.8 Å thick with its lowest 18 atoms held, in a cell of 0.70 nm² by 24.3 Å. Its k-mesh is 3×3 for structures and 4×4 shifted for energies, which are extrapolated from a Gaussian smearing of 0.2 eV, and have a dipole correction. The slab's runs have no spin, and each state was tested for a magnet from one start in rev-vdW-DF2. Against rev-vdW-DF2's, lengths are +1.0% in RPBE, +0.1% in BEEF-vdW, -0.4% in r²SCAN+rVV10. A depth is measured from the surface that a ball of radius 4 Å traces as it rolls over the film's nuclei. An atom is on the face where that is negative, shallow down to 2.15 Å, and deep from there to 5 Å.", "search": "PET-MAD relaxed 164 starts of the atom, on the face and under it, and found 10 minima that leave the other atoms on their sites. DFT relaxed the lowest few of each zone, and also started in up to three shallow holes where PET-MAD has no minimum. A zone's state is the lowest that ended there. Any structure in which whole planes of the film had slid was set aside, even if lower, since these values are for the unfaulted film. PET-MAD then tried 27 bands between near minima, and 48 pushes of the atom. A top is the highest saddle that DFT converged on the lowest route that was found between two states, and was followed down on both sides. A route may begin at any site on the face whose depth is less than −0.8 Å, since moves along the face are taken to be easier. A lower state or route may exist, and a hop this near the face needn't have the bulk's barrier. Last, as a test, each buried state with a film atom over 0.6 Å off its clean site was shaken at random, by about 0.08 Å an atom, and relaxed again. One such shake can miss an unstable state.", "known_errors": ["Our check against measurements, mostly quoted ones, had only lone atoms in pure metals, with no halogen and only two on a lattice site. It added the interstitials' zero-point energies. For the deepest H's energy against the enthalpy of solution in the bulk, in 14 cases (H), rev-vdW-DF2 was off by a mean 0.11 eV (24% of their mean size), and by 21% in the changes between them, which met our mark. The first figure is 42% in RPBE, 52% in BEEF-vdW and 23% in r²SCAN+rVV10. For the face's state against the deepest, beside the enthalpy of segregation, in 15 cases (C, S, Si and H), rev-vdW-DF2 was off by a mean 0.29 eV (23% of their mean size), and by 56% in the changes between them, which missed our mark. The first figure is 25% in RPBE, 25% in BEEF-vdW and 30% in r²SCAN+rVV10. Those on a lattice site were off by 0.70 eV (50%) and 0.75 eV (79%), against measurements that we had marked beforehand as weak.", "For the barriers against measured ones, most of which are of diffusion in the bulk and were set beside the inner hop's, in 15 cases (C, H, N and O), rev-vdW-DF2 was off by a mean 0.24 eV (18% of their mean size), and by 34% in the changes between them, which missed our mark. The first figure is 17% in RPBE, 19% in BEEF-vdW and 19% in r²SCAN+rVV10.", "In random samples, the differences between a case's states and tops moved by a mean 0.01 eV (1% of their mean size) and at most 0.10 eV, in 174 cases, with two more k-points each way in rev-vdW-DF2. Lone atoms' formation energies then moved by a mean 0.01 eV (1% of their mean size) and at most 0.14 eV, in 171 cases. The Bader charges' grid wasn't tested.", "Our DFT code, a second code with its own datasets, differed on the energies between states and tops by a mean 0.02 eV (1% of their mean size) and at most 0.14 eV, in 122 cases, and in r²SCAN+rVV10 by a mean 0.02 eV (1% of their mean size) and at most 0.15 eV, in 122 cases. It didn't repeat the formation energies.", "On lattice sites, a larger slab moved those differences in rev-vdW-DF2 by a mean 0.11 eV (13% of their mean size) and at most 0.53 eV, in 18 cases, and the formation energies by a mean 0.09 eV (5% of their mean size) and at most 0.59 eV, in 20 cases.", "Between the atoms, a larger slab moved those differences in rev-vdW-DF2 by a mean 0.08 eV (4% of their mean size) and at most 0.37 eV, in 9 cases, and the formation energies by a mean 0.05 eV (4% of their mean size) and at most 0.20 eV, in 9 cases.", "With three times the starts, on the same potential, 1 of 119 states and 1 of 15 tops were new or over 0.05 eV lower."], "states": {"on the face": {"formation_energy_eV": {"from": "BH3 less 3/2 H2, in the gas", "rev-vdW-DF2": 0.26, "RPBE": 0.51, "BEEF-vdW": 0.45, "r²SCAN+rVV10": 0.37, "range": "0.25 eV, 63% of their mean size", "signs": "agree"}, "in_rev-vdW-DF2": {"depth_Å": -0.91, "height_over_the_clean_face's_outermost_atoms_Å": 0.33, "nearest_neighbours_Å": {"Al": [2.12, 2.17, 2.17], "Ti": [2.22]}, "bader_charge_e": -2.02, "largest_move_of_a_film_atom_Å": 0.39, "strain_energy_of_the_film_without_its_guests_on_the_structures_mesh_eV": 0.41, "wavenumbers_cm-1": "312 448 464", "it_and_its_neighbours_Å": "B 0.00 0.00 0.33; Al -0.98 -0.52 -1.48; Al -0.71 2.04 0.12; Al 1.29 -1.73 0.12; Ti 1.46 0.77 -1.15"}}, "shallow": {"formation_energy_eV": {"from": "BH3 less 3/2 H2, in the gas", "rev-vdW-DF2": -0.56, "RPBE": -0.27, "BEEF-vdW": -0.28, "r²SCAN+rVV10": -0.4, "range": "0.29 eV, 77% of their mean size", "signs": "agree"}, "energy_over_that_on_the_face_eV": {"rev-vdW-DF2": -0.82, "RPBE": -0.78, "BEEF-vdW": -0.73, "r²SCAN+rVV10": -0.77, "range": "0.09 eV, 12% of their mean size", "signs": "agree"}, "in_rev-vdW-DF2": {"depth_Å": 1.81, "height_over_the_clean_face's_outermost_atoms_Å": -2.49, "nearest_neighbours_Å": {"Al": [2.09, 2.13, 2.2, 2.2], "Ti": [2.11, 2.12]}, "bader_charge_e": -2.71, "largest_move_of_a_film_atom_Å": 0.36, "strain_energy_of_the_film_without_its_guests_on_the_structures_mesh_eV": 0.43, "wavenumbers_cm-1": "490 601 652", "it_and_its_neighbours_Å": "B 0.00 0.00 -2.49; Al -1.31 -0.69 -3.96; Ti 1.19 0.63 -4.12; Ti -1.34 -0.71 -1.00; Al 1.10 0.58 -0.76; Al 0.95 -1.98 -2.61; Al -1.11 1.90 -2.61"}}, "deep": {"formation_energy_eV": {"from": "BH3 less 3/2 H2, in the gas", "rev-vdW-DF2": -0.25, "RPBE": 0.07, "BEEF-vdW": -0.03, "r²SCAN+rVV10": -0.2, "range": "0.32 eV, 233% of their mean size", "signs": "differ"}, "energy_over_that_on_the_face_eV": {"rev-vdW-DF2": -0.51, "RPBE": -0.44, "BEEF-vdW": -0.48, "r²SCAN+rVV10": -0.58, "range": "0.14 eV, 28% of their mean size", "signs": "agree"}, "in_rev-vdW-DF2": {"depth_Å": 3.33, "height_over_the_clean_face's_outermost_atoms_Å": -3.96, "nearest_neighbours_Å": {"Al": [2.12, 2.16, 2.16, 2.18, 2.18]}, "bader_charge_e": -3.0, "largest_move_of_a_film_atom_Å": 0.63, "strain_energy_of_the_film_without_its_guests_on_the_structures_mesh_eV": 1.13, "wavenumbers_cm-1": "472 477 484", "it_and_its_neighbours_Å": "B 0.00 0.00 -3.96; Al 0.99 -1.87 -3.97; Al -1.62 -0.04 -2.52; Al 0.94 1.32 -2.52; Al 0.94 1.31 -5.43; Al -1.61 -0.04 -5.43"}}}, "barriers": {"rates": "By transition-state theory for one atom, at kT/h over the highest in free energy of the top and the two states, with no tunnelling or count of equivalent paths. Only that atom vibrates, harmonically and as in rev-vdW-DF2, with modes under 50 cm⁻¹ raised to that. At a top it has the two modes across its own motion.", "°C": [200, 300, 400], "from the face to the shallow state": {"route": "PET-MAD's route has 4 saddles, of which DFT tried the highest 3. DFT tried the tops of 2 routes.", "inward": {"rev-vdW-DF2_zero_point_change_to_the_top_eV": -0.02, "rev-vdW-DF2_prefactor_at_300_°C_per_s": "6.7e+12"}, "outward": {"rev-vdW-DF2_zero_point_change_to_the_top_eV": -0.05, "rev-vdW-DF2_prefactor_at_300_°C_per_s": "1.2e+13"}, "top_in_rev-vdW-DF2": {"height_over_the_clean_face's_outermost_atoms_Å": 0.36, "nearest_neighbours_Å": {"Ti": [2.08], "Al": [2.08, 2.31, 2.44]}, "bader_charge_e": -1.95, "largest_move_of_a_film_atom_Å": 0.45, "strain_energy_of_the_film_without_its_guests_on_the_structures_mesh_eV": 0.5, "wavenumbers_cm-1": "358 569", "it_and_its_neighbours_Å": "B 0.00 0.00 0.36; Ti 1.11 0.06 -1.40; Al -1.42 1.52 0.32; Al -1.40 -1.08 -1.14; Al 0.80 -2.28 0.09"}, "minima_on_its_two_sides_in_rev-vdW-DF2": {"outer": {"is": "on the face", "depth_Å": -0.91, "eV_against_the_top_on_the_structures_mesh": -0.28}, "inner": {"is": "on the face", "depth_Å": -0.64, "eV_against_the_top_on_the_structures_mesh": -0.26}}}, "from the shallow state to the deep state": {"route": "PET-MAD's route has 1 saddle.", "inward": {"barrier_eV": {"rev-vdW-DF2": 1.39, "RPBE": 1.41, "BEEF-vdW": 1.4, "r²SCAN+rVV10": 1.52, "range": "0.13 eV, 9% of their mean size"}, "rev-vdW-DF2_zero_point_change_to_the_top_eV": -0.03, "rev-vdW-DF2_prefactor_at_300_°C_per_s": "8.7e+12", "log10_rate_constant_per_s": {"rev-vdW-DF2": [-1.6, 1.0, 2.8], "RPBE": [-1.8, 0.8, 2.7], "BEEF-vdW": [-1.7, 0.9, 2.7], "r²SCAN+rVV10": [-3.0, -0.2, 1.8], "range": [1.4, 1.2, 1.0]}}, "outward": {"barrier_eV": {"rev-vdW-DF2": 1.08, "RPBE": 1.07, "BEEF-vdW": 1.15, "r²SCAN+rVV10": 1.33, "range": "0.26 eV, 22% of their mean size"}, "rev-vdW-DF2_zero_point_change_to_the_top_eV": -0.01, "rev-vdW-DF2_prefactor_at_300_°C_per_s": "6.7e+12", "log10_rate_constant_per_s": {"rev-vdW-DF2": [1.4, 3.4, 4.8], "RPBE": [1.5, 3.5, 4.9], "BEEF-vdW": [0.7, 2.8, 4.3], "r²SCAN+rVV10": [-1.2, 1.2, 3.0], "range": [2.7, 2.3, 1.9]}}, "top_in_rev-vdW-DF2": {"depth_Å": 2.53, "height_over_the_clean_face's_outermost_atoms_Å": -3.14, "nearest_neighbours_Å": {"Al": [1.97, 2.04, 2.37], "Ti": [2.15, 2.2]}, "bader_charge_e": -2.47, "largest_move_of_a_film_atom_Å": 0.71, "strain_energy_of_the_film_without_its_guests_on_the_structures_mesh_eV": 1.38, "wavenumbers_cm-1": "499 773", "it_and_its_neighbours_Å": "B 0.00 0.00 -3.14; Al -0.39 1.74 -2.30; Al -0.30 -1.77 -4.09; Ti 1.97 -0.09 -4.00; Ti -0.35 -1.21 -1.33; Al -0.22 1.14 -5.20"}, "minima_on_its_two_sides_in_rev-vdW-DF2": {"outer": {"is": "shallow", "depth_Å": 1.82, "eV_against_the_top_on_the_structures_mesh": -1.39}, "inner": {"is": "deep", "depth_Å": 3.32, "eV_against_the_top_on_the_structures_mesh": -1.08}}}}, "run_times": ["rev-vdW-DF2 single points on a crystal at several volumes in VASP (4 atoms): 546 s on 16 vCPUs (AMD EPYC).", "RPBE single points on a crystal at several volumes in VASP (4 atoms): 60 s on 16 vCPUs (AMD EPYC).", "BEEF-vdW single points on a crystal at several volumes in VASP (4 atoms): 553 s on 16 vCPUs (AMD EPYC).", "r²SCAN+rVV10 single points on a crystal at several volumes in VASP (4 atoms): 242 s on 16 vCPUs (AMD EPYC).", "a search with the learned potential PET-MAD, 6 runs (54 to 55 atoms): 14 to 1,676 s each on 16 vCPUs (AMD EPYC, Intel Xeon).", "rev-vdW-DF2 relaxation of a slab in VASP, with the learned potential PET-MAD choosing the steps, 14 runs (54 to 55 atoms): 211 to 2,575 s each on 16 vCPUs (AMD EPYC, Intel Xeon).", "rev-vdW-DF2 single point on a slab in VASP, with Bader's charges by critic2, 7 runs (54 to 55 atoms): 429 to 1,061 s each on 16 vCPUs (AMD EPYC, Intel Xeon).", "RPBE, BEEF-vdW and r²SCAN+rVV10 single points on a slab in VASP, 6 runs (54 to 55 atoms): 2,005 to 3,724 s each on 16 vCPUs (AMD EPYC, Intel Xeon).", "rev-vdW-DF2 test for spin in VASP (54 atoms): 953 s on 16 vCPUs (AMD EPYC).", "rev-vdW-DF2 test for spin, force constants of a guest, and single point without it in VASP, 5 runs (55 atoms): 1,441 to 5,436 s each on 16 vCPUs (AMD EPYC, Intel Xeon).", "rev-vdW-DF2 search for a saddle in VASP, with the learned potential PET-MAD choosing the steps, 5 runs (55 atoms): 787 to 1,200 s each on 16 vCPUs (AMD EPYC, Intel Xeon).", "rev-vdW-DF2 relaxations from a saddle's two sides in VASP, with the learned potential PET-MAD choosing the steps, 2 runs (55 atoms): 1,413 to 2,114 s each on 16 vCPUs (AMD EPYC, Intel Xeon).", "rev-vdW-DF2 band between two minima in VASP, with the learned potential PET-MAD choosing the steps (55 atoms): 5,765 s on 32 vCPUs (AMD EPYC).", "rev-vdW-DF2 relaxation of a molecule, and its single points in four functionals, in VASP, 2 runs (2 to 4 atoms): 132 to 462 s each on 16 vCPUs (AMD EPYC)."]}